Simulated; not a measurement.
{"formula": "YS2", "space_group": "P2_1/c", "property": "infrared spectrum", "method": {"name": "r²SCAN, from the harmonic vibrations at Γ and the Born charges", "program": "dft", "known_error": "In our tests of r²SCAN on 200 measured infrared and Raman lines of 41 crystals, half of the frequencies were within 1.6% and nine in ten within 7%, soft ones worst, but no intensity was compared with a measurement."}, "notes": ["By symmetry, the optical modes are 9Ag + 9Bg, seen in Raman spectra alone; and 8Au + 7Bu, seen in infrared spectra alone.", "Only a few kinds of bond are examined in naming a mode's motion, so it may also stretch others.", "The lines are at their harmonic, transverse frequencies. Stability away from Γ wasn't calculated. Intensities are areas, averaged over directions and for a mole of the formula as it's written. A relative one has the largest as 100, and is null where symmetry forbids the line. Brackets give the direction of the field that is absorbed. Only the main shares of the kinetic energy are given."], "caution": "The crystal's structure or ground state is in some doubt; see the notes after the results.", "structure": {"cell": {"a": 7.896, "b": 3.908, "c": 7.86, "beta": 90.22}, "sites": [["Y", "4e", 0.2245, 0.2118, 0.371], ["S", "4e", 0.1312, 0.7377, 0.1259], ["S", "4e", 0.4964, 0.6602, 0.3894]], "relaxed_in": "r²SCAN", "starting_structure": "a calculated one from the Alexandria database"}, "values": {"infrared_active_lines": 15, "strongest_line_cm-1": 221, "its_intensity_km_per_mol": 385, "total_intensity_km_per_mol": 1436, "highest_polar_longitudinal_frequency_cm-1": 319, "lines": [{"frequency_cm-1": 84, "symmetry": "Ag", "relative_intensity": null, "raman_active": true, "kinetic_energy": "Y 94%"}, {"frequency_cm-1": 87, "symmetry": "Bg", "relative_intensity": null, "raman_active": true, "kinetic_energy": "Y 94%"}, {"frequency_cm-1": 98, "symmetry": "Bu (⊥ b)", "relative_intensity": 1, "raman_active": false, "kinetic_energy": "Y 85%"}, {"frequency_cm-1": 103, "symmetry": "Au (∥ b)", "relative_intensity": 6, "raman_active": false, "kinetic_energy": "Y 83%, S 17%"}, {"frequency_cm-1": 106, "symmetry": "Ag", "relative_intensity": null, "raman_active": true, "kinetic_energy": "Y 95%"}, {"frequency_cm-1": 120, "symmetry": "Bg", "relative_intensity": null, "raman_active": true, "kinetic_energy": "Y 84%, S 16%"}, {"frequency_cm-1": 121, "symmetry": "Bu (⊥ b)", "relative_intensity": 24, "raman_active": false, "kinetic_energy": "S 82%, Y 18%", "motion": "shifts S₂ groups"}, {"frequency_cm-1": 134, "symmetry": "Au (∥ b)", "relative_intensity": 13, "raman_active": false, "kinetic_energy": "S 85%", "motion": "shifts S₂ groups"}, {"frequency_cm-1": 147, "symmetry": "Bu (⊥ b)", "relative_intensity": 32, "raman_active": false, "kinetic_energy": "S 87%", "motion": "shifts S₂ groups"}, {"frequency_cm-1": 164, "symmetry": "Au (∥ b)", "relative_intensity": 48, "raman_active": false, "kinetic_energy": "S 88%", "motion": "stretches Y–S"}, {"frequency_cm-1": 165, "symmetry": "Bu (⊥ b)", "relative_intensity": 38, "raman_active": false, "kinetic_energy": "S 83%, Y 17%", "motion": "stretches Y–S"}, {"frequency_cm-1": 182, "symmetry": "Bg", "relative_intensity": null, "raman_active": true, "kinetic_energy": "Y 71%, S 29%"}, {"frequency_cm-1": 184, "symmetry": "Ag", "relative_intensity": null, "raman_active": true, "kinetic_energy": "S 94%", "motion": "stretches Y–S"}, {"frequency_cm-1": 184, "symmetry": "Au (∥ b)", "relative_intensity": 0, "raman_active": false, "kinetic_energy": "S 52%, Y 48%"}, {"frequency_cm-1": 195, "symmetry": "Au (∥ b)", "relative_intensity": 0, "raman_active": false, "kinetic_energy": "Y 53%, S 47%"}, {"frequency_cm-1": 196, "symmetry": "Ag", "relative_intensity": null, "raman_active": true, "kinetic_energy": "Y 92%"}, {"frequency_cm-1": 219, "symmetry": "Bg", "relative_intensity": null, "raman_active": true, "kinetic_energy": "S 73%, Y 27%"}, {"frequency_cm-1": 221, "symmetry": "Bu (⊥ b)", "relative_intensity": 100, "raman_active": false, "kinetic_energy": "S 61%, Y 39%", "motion": "stretches Y–S"}, {"frequency_cm-1": 233, "symmetry": "Au (∥ b)", "relative_intensity": 27, "raman_active": false, "kinetic_energy": "S 80%, Y 20%", "motion": "shifts S₂ groups"}, {"frequency_cm-1": 240, "symmetry": "Bg", "relative_intensity": null, "raman_active": true, "kinetic_energy": "S 92%"}, {"frequency_cm-1": 249, "symmetry": "Au (∥ b)", "relative_intensity": 23, "raman_active": false, "kinetic_energy": "S 92%", "motion": "stretches Y–S"}, {"frequency_cm-1": 252, "symmetry": "Bu (⊥ b)", "relative_intensity": 52, "raman_active": false, "kinetic_energy": "S 90%", "motion": "stretches Y–S"}, {"frequency_cm-1": 264, "symmetry": "Bg", "relative_intensity": null, "raman_active": true, "kinetic_energy": "S 90%", "motion": "turns S₂ groups"}, {"frequency_cm-1": 269, "symmetry": "Ag", "relative_intensity": null, "raman_active": true, "kinetic_energy": "S 99%"}, {"frequency_cm-1": 272, "symmetry": "Ag", "relative_intensity": null, "raman_active": true, "kinetic_energy": "S 95%", "motion": "stretches Y–S"}, {"frequency_cm-1": 282, "symmetry": "Ag", "relative_intensity": null, "raman_active": true, "kinetic_energy": "S 94%", "motion": "turns S₂ groups"}, {"frequency_cm-1": 282, "symmetry": "Bu (⊥ b)", "relative_intensity": 3, "raman_active": false, "kinetic_energy": "S 99%"}, {"frequency_cm-1": 301, "symmetry": "Bg", "relative_intensity": null, "raman_active": true, "kinetic_energy": "S 98%"}, {"frequency_cm-1": 304, "symmetry": "Au (∥ b)", "relative_intensity": 4, "raman_active": false, "kinetic_energy": "S 96%", "motion": "stretches Y–S"}, {"frequency_cm-1": 315, "symmetry": "Ag", "relative_intensity": null, "raman_active": true, "kinetic_energy": "S 100%", "motion": "turns S₂ groups"}, {"frequency_cm-1": 320, "symmetry": "Bg", "relative_intensity": null, "raman_active": true, "kinetic_energy": "S 98%", "motion": "turns S₂ groups"}, {"frequency_cm-1": 385, "symmetry": "Bg", "relative_intensity": null, "raman_active": true, "kinetic_energy": "S 98%", "motion": "stretches S–S"}, {"frequency_cm-1": 401, "symmetry": "Ag", "relative_intensity": null, "raman_active": true, "kinetic_energy": "S 100%", "motion": "stretches S–S"}]}, "ground_state": {"method": "r²SCAN", "program": "dft", "energy_above_hull_meV_per_atom": 17, "magnetic_order": "none"}, "notes_on_the_results": {"notes": ["The Born charges, as means over directions and each element's atoms, are 3.98 for Y and −1.99 for S. A line's dipole needn't follow from the mean Born charges, since their principal values run from −2.92 to 0.15 for S.", "The remaining notes are on the crystal's structure and ground state.", "Another structure of this formula, one from OQMD in space group C2/m, lies 14 meV per atom below the crystal.", "At its size, the gap in r²SCAN is typically 20 to 40% too narrow, by our tests, and can be under half the real one."]}, "run_times": {"this_property": ["r²SCAN DFPT Γ-point phonons, permittivity and Born charges with their ground state (12 atoms, 90 k-points, 960-point k-mesh for the density and further k-points of its own for the field's response): 3.1 min on 16 vCPUs (Intel Xeon)."]}}